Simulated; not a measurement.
{"formula": "SrCu2Ge2", "space_group": "I4/mmm", "property": "surface energy and work function", "of": {"face": "(1 0 1)", "termination": "half a plane of Sr, with Cu at 0.98 Å beneath it as cut"}, "method": {"name": "r²SCAN on a slab", "program": "dft", "known_error": "In our r²SCAN tests, work functions were 0.2 eV too low on average and up to 0.7 (37 faces of 16 crystals), and five elements' mean surface energies within 21% of measurement; compounds' are untested."}, "notes": ["The surface stress is rough: in our test on one face of a metal, it went from 0.8 to 1.9 N/m with the mesh and the thickness.", "The cut leaves half of one plane on each side, and a face that ends in a whole plane can have very different values.", "The cut breaks 17.0 Sr–Cu (3.32 Å), 17.0 Sr–Ge (3.27 Å), 8.5 Cu–Cu (3.01 Å) and 8.5 Cu–Ge (2.47 Å) bonds per nm², for the two new faces together.", "The slab is bare and stoichiometric. A learned potential (PET-OMat) chose its cut and starting positions, from which r²SCAN relaxed it. A reconstruction may have been missed, and no other thickness was tried."], "values": {"surface_energy_J_per_m2": 1.04, "work_function_eV": 2.48, "tensile_surface_stress_averaged_over_directions_N_per_m": 0.9, "outer_atoms_move_out_from_slab_middle_A": {"Sr": -0.15}}, "structure": {"cell": {"a": 4.25, "c": 10.199}, "sites": [["Sr", "2a", 0, 0, 0], ["Cu", "4d", 0, 0.5, 0.25], ["Ge", "4e", 0, 0, 0.3728]], "relaxed_in": "r²SCAN", "starting_structure": "a calculated one from the Materials Project", "slab": {"atoms": 40, "thickness_A": 15.7, "surface_cell": {"a": 5.92, "b": 8.44, "gamma": 109.9}}}, "ground_state": {"method": "r²SCAN", "program": "dft", "energy_above_hull_meV_per_atom": 0, "magnetic_order": "none"}, "notes_on_the_results": {"notes": ["Another cut of this face gives 1.13 J/m², as the mean of its two sides."]}, "run_times": {"this_property": ["The learned potential PET-OMat, first guess at the structure, which DFT may not use (5 atoms): 8 s on 4 vCPUs (AMD EPYC).", "The learned potential PET-OMat, screening and relaxations of candidate slabs, 3 runs (at most 112 atoms): from 33 s (1 face) to 2.1 min (13 faces) on 16 vCPUs (Intel Xeon), summing to 3.3 min.", "r²SCAN relaxation in a fixed cell, 5 runs (cell with vacuum): from 37 s (30 atoms, 45 k-points, 4 steps) to 90 s (40 atoms, 35 k-points, 5 steps) on 16 vCPUs (AMD EPYC), summing to 5.5 min.", "r²SCAN single point (30 atoms, 91 k-points, cell with vacuum): 5 s on one H100 GPU.", "r²SCAN single point, 2 runs (5 atoms): 59 s (2,873 k-points) and 77 s (2,275 k-points) on 4 vCPUs.", "r²SCAN single point, 7 runs: from 24 s (10 atoms, 1,183 k-points) to 1.7 min (40 atoms, 70 k-points, cell with vacuum) on 16 vCPUs (AMD EPYC), summing to 6.9 min.", "Together these used 4.4 vCPU-hours and 5 s of an H100.", "These runs were for 5 cuts of its faces together."]}}